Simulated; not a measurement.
{"formula": "CaCuAl2", "space_group": "Cmcm", "property": "plasma frequency and Fermi velocity", "method": {"name": "r²SCAN", "program": "The DFT code and BoltzTraP2 26.3.1", "known_error": "In our tests on 28 metals, its plasma frequencies missed the measured ones by 13% in the median and were mostly too high, most of all in the magnets Fe and FeSn, at 1.7 and 2.6 times the measured."}, "notes": ["BoltzTraP2 interpolated the bands from 605 irreducible k-points. The sums over the Fermi surface are at 300 K, without spin–orbit coupling. The plasma frequency is Drude's, unscreened. All electrons are taken to have one mean free path λ, which isn't calculated. Correlations that make electrons heavier are left out."], "values": {"plasma_frequency_eV": 4.77, "rms_fermi_velocity_1e5_m_per_s": 6.7, "resistivity_times_mean_free_path_1e-16_ohm_m2": 16.0, "lowest_plasma_frequency_eV": 4.19, "highest_plasma_frequency_eV": 5.1, "resistivity_times_mean_free_path_along_best_axis_1e-16_ohm_m2": 14.2, "resistivity_times_mean_free_path_along_worst_axis_1e-16_ohm_m2": 18.9}, "structure": {"cell": {"a": 4.086, "b": 10.623, "c": 7.079}, "sites": [["Ca", "4c", 0, 0.0541, 0.25], ["Cu", "4c", 0, 0.7771, 0.25], ["Al", "8f", 0, 0.3345, 0.059]], "relaxed_in": "r²SCAN", "starting_structure": "a calculated one from the Alexandria database"}, "ground_state": {"method": "r²SCAN", "program": "dft", "energy_above_hull_meV_per_atom": 0, "magnetic_order": "none"}, "notes_on_the_results": {"notes": ["The plasma frequency is 5.10 eV along a, 4.96 along c and 4.19 along b, with a root mean square of 4.77. On their own k-mesh, these sums have 0.37 states per eV and atom at the Fermi level.", "The resistivity times λ is 14.2 × 10⁻¹⁶ Ω m² along a, 15.4 along c and 18.9 along b, with a harmonic mean of 16.0."]}, "run_times": {"this_property": ["r²SCAN single point with band energies (8 atoms, 288 k-points, bands at 102 k-points): 22 s on 4 vCPUs (AMD EPYC).", "r²SCAN single point with band energies, 4 runs (8 atoms, 288 k-points): from 11 s (bands at 228 k-points) to 17 s (bands at 605 k-points) on 16 vCPUs (AMD EPYC), summing to 59 s.", "BoltzTraP2, band interpolation and Boltzmann transport, 3 runs (8 atoms, 5 bands): from 7 s (102 irreducible k-points) to 10 s (605 irreducible k-points) on 4 vCPUs (Intel Xeon), summing to 25 s.", "Together these used 19 vCPU-minutes."]}}